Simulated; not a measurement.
{"formula": "TaNb2V", "space_group": "P4/mmm", "property": "plasma frequency and Fermi velocity", "method": {"name": "r²SCAN", "program": "The DFT code and BoltzTraP2 26.3.1", "known_error": "In our tests on 28 metals, its plasma frequencies missed the measured ones by 13% in the median and were mostly too high, most of all in the magnets Fe and FeSn, at 1.7 and 2.6 times the measured."}, "notes": ["BoltzTraP2 interpolated the bands from 338 irreducible k-points. The sums over the Fermi surface are at 300 K, without spin–orbit coupling. The plasma frequency is Drude's, unscreened. All electrons are taken to have one mean free path λ, which isn't calculated. Correlations that make electrons heavier are left out.", "These are the figures of the magnetic order that is given, and can change much with that order.", "The remaining notes are on the crystal's structure and ground state.", "r²SCAN can give a metal moments that are too large, or that the real one lacks, and can choose the wrong order."], "values": {"plasma_frequency_eV": 5.17, "rms_fermi_velocity_1e5_m_per_s": 3.61, "resistivity_times_mean_free_path_1e-16_ohm_m2": 7.5, "lowest_plasma_frequency_eV": 4.35, "highest_plasma_frequency_eV": 5.53, "resistivity_times_mean_free_path_along_best_axis_1e-16_ohm_m2": 6.42, "resistivity_times_mean_free_path_along_worst_axis_1e-16_ohm_m2": 11.3}, "structure": {"cell": {"a": 3.273, "c": 6.424}, "sites": [["Ta", "1a", 0, 0, 0], ["Nb", "2h", 0.5, 0.5, 0.258], ["V", "1b", 0, 0, 0.5]], "relaxed_in": "r²SCAN", "starting_structure": "a calculated one from the Alexandria database"}, "ground_state": {"method": "r²SCAN", "program": "dft", "energy_above_hull_meV_per_atom": 79, "magnetic_order": "antiferromagnetic"}, "notes_on_the_results": {"notes": ["The plasma frequency is 5.53 eV in the ab plane and 4.35 along c, with a root mean square of 5.17. On their own k-mesh, these sums have 1.35 states per eV and atom at the Fermi level.", "The resistivity times λ is 6.42 × 10⁻¹⁶ Ω m² in the ab plane and 11.3 along c, with a harmonic mean of 7.50."]}, "run_times": {"this_property": ["r²SCAN single point with band energies, 5 runs (8 atoms, 800 k-points, spin-polarised): from 16 s (bands at 60 k-points) to 31 s (bands at 320 k-points) on 16 vCPUs (AMD EPYC), summing to 1.9 min.", "BoltzTraP2, band interpolation and Boltzmann transport, 3 runs (8 atoms, 18 bands): from 11 s (60 irreducible k-points) to 11 s (338 irreducible k-points) on 4 vCPUs (Intel Xeon), summing to 33 s.", "Together these used 32 vCPU-minutes."]}}